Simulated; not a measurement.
{"formula": "Na3MnPu2Se6", "space_group": "C2/m", "property": "orbital make-up of the electronic states", "method": {"name": "r²SCAN+rVV10, with Löwdin's projections of the states", "program": "our DFT code", "known_error": "In our tests on 61 crystals, our DFT code and VASP agreed within 0.05 eV on a centre and 1 point on a share nine times in ten, but another choice of orbitals often changes a share by 10 to 60% of itself, and typically moves a centre by 0.1 eV, or by 0.3 for an early metal's d and 0.7 for a metal's p."}, "notes": ["Our DFT code projects the states on free atoms' orbitals, made orthogonal by Löwdin's method, and our own script averages over energy, so counts and shares are approximate.", "A shell's centre is the mean energy of the middle 80% of its filled states, over all its element's atoms, and its marks are the means around their 10% and 90% points. Its count includes its share of the bonds, so a formally empty shell has one too.", "Energies are from the Fermi level, and states are counted down to −12 eV, or −17 for Pu 6d and Se 4p. A shell may have gaps between its marks, so its centre is a mean and needn't be a level. Weight in a distant band can pull a mark far out, and the centre too.", "In reality the 5f states of Pu are much changed by spin–orbit coupling and by correlation, which are left out, so their figures are only a rough guide.", "Densities of states are of both spins, and are converged to about 5%, except beside narrow peaks and in dips. Those at the Fermi level are averaged over about 0.1 eV, so beside a steep edge they take in its tail.", "The rest of the states lies in shells that aren't named, such as most elements' outer s, or in no orbital, as between the atoms. Most metals' empty p shells aren't projected on, so their neighbours' counts and shares take in part of that weight.", "The d shell of Pu is wide enough to take in part of the neighbours' states, so its weight in the filled states and at the Fermi level can be too high.", "These states are calculated without spin–orbit coupling, which would split Se 4p.", "The remaining notes are on the crystal's structure and ground state.", "A partly filled 5f shell has several states in r²SCAN, and a calculation can end in one that is up to 0.1 eV per atom above the lowest, with another gap and another ranking of the magnetic orders.", "r²SCAN puts the filled 5f levels of plutonium too high and the empty ones too low, which can close a gap, and then makes its magnetic order unreliable.", "Without a U, r²SCAN+rVV10 can turn an insulating sulfide or selenide with moments into a metal, as r²SCAN did GaV₄S₈ in our tests, though most such metals had no gap in HSE06 either.", "r²SCAN+rVV10 can give a metal moments that are too large, or that the real one lacks, and can choose the wrong order."], "caution": "The crystal's structure or ground state is in some doubt; see the notes after the results.", "values": {"filled_shells": {"Mn 3d": {"electrons_per_atom": 5.3, "centre_eV": -3.34, "lower_mark_eV": -4.1, "upper_mark_eV": -1.6}, "Pu 6d": {"electrons_per_atom": 2.2, "centre_eV": null, "lower_mark_eV": null, "upper_mark_eV": -1.9}, "Pu 5f": {"electrons_per_atom": 5.2, "centre_eV": -1.4, "lower_mark_eV": -2.4, "upper_mark_eV": -0.4}, "Se 4p": {"electrons_per_atom": 4.7, "centre_eV": -2.6, "lower_mark_eV": -4.0, "upper_mark_eV": -1.3}}, "states_at_the_fermi_level_per_eV_per_atom": 0.29, "mean_states_per_eV_per_atom_in_ranges_from_the_fermi_level": {"−1.5 to 0 eV": 0.56, "−0.3 to 0 eV": 0.28, "0 to 0.3 eV": 0.51, "0 to 1.5 eV": 0.28}, "shares_at_the_fermi_level_percent": {"Pu 5f": 79, "Se 4p": 14, "Pu 6d": 3, "Mn 3d": 1, "the rest": 2}, "states_at_the_fermi_level_per_eV_per_atom_of_its_element": {"Mn 3d": 0.048, "Pu 6d": 0.047, "Pu 5f": 1.38, "Se 4p": 0.084}}, "structure": {"cell": {"a": 7.049, "b": 12.314, "c": 7.232, "beta": 109.29}, "sites": [["Na", "2a", 0, 0, 0], ["Na", "4g", 0, 0.3323, 0], ["Mn", "2d", 0, 0.5, 0.5], ["Pu", "4h", 0, 0.1663, 0.5], ["Se", "4i", 0.2515, 0, 0.7319], ["Se", "8j", 0.2365, 0.3395, 0.7275]], "relaxed_in": "r²SCAN+rVV10", "starting_structure": "a calculated one from the Alexandria database"}, "ground_state": {"method": "r²SCAN+rVV10", "program": "our DFT code", "energy_above_hull_meV_per_atom": 10, "magnetic_order": "ferromagnetic", "kind_of_order_is_decided_in_this_method": false}, "notes_on_the_results": {"notes": ["Part of Pu 6d lies far down, among the s bands, which pull its lower mark down to −12.7 eV, and can pull its centre too, which comes out at −4.71 eV, so neither is given as a value.", "Within 1.5 eV of the Fermi level the density of states, per eV and atom and averaged over about 0.1 eV, is highest (1.30) at the lower end of that range. Unaveraged, it is under 0.002, as in a gap or a very light band, from about +1.08 to +1.53 eV.", "The remaining notes are on the crystal's structure and ground state.", "The ground state's moments on plutonium are the spins alone, without the orbital moments that spin–orbit coupling brings. The real moments on plutonium, and their order, may be quite different, or they may vanish.", "The magnetic order is undecided, since the lowest states are too close to rank with confidence.", "Spin–orbit coupling takes the ground state's density of states at the Fermi level from 0.29 to 0.42 per eV per atom."]}, "run_times": {"this_property": ["Our DFT code, r²SCAN+rVV10 single point with density of states (12 atoms, 180 k-points, 1,210-point k-mesh for the density of states, spin-polarised): 3.5 min on 16 vCPUs (Intel Xeon)."]}}